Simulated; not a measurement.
{"series": "interstitial H beside site 64 in a stack of SiO₂ on Si(110), and in stacks of the same bonding, by the channel's share of Ge", "what_changes": "the channel's share of Ge", "about": "These values are gathered from the members' own records, and the series may have further members that aren't given here. A pair of members is compared in the methods that have both. The methods disagree on it if two put it in opposite orders, each by more than any stated margin, and it's otherwise too close to tell if one is within that margin. Signs are counted likewise. A percentage is null where the mean size is within the margin. Agreement between methods doesn't show that they're right.", "quantities": [{"quantity": "the formation energy of charge 0, in eV, with atoms exchanged with their elements", "methods_and_checks": ["Plane-wave PAW DFT, with waves that fade out about a cutoff of 510 eV and end at 561, the one k-point (¼, ¼, ¼) and 0.01 eV of Gaussian smearing. The meta-GGA r²SCAN and the screened hybrid HSE06 each relaxed all the atoms, at a fixed lattice. Each cell is a periodic stack of 200 to 350 atoms or so, and a charge's images are corrected for in a model of layered dielectrics. Each charge has the lowest form that a search found near that site with the charge kept at the defect. Where a level lies outside the stack's gap, one of its charges is only metastable, and may lie several eV over a form that gives its carrier to the bands. A layer's band edges are calculated apart, in the same functional on a k-mesh, and lined up by the potential at its inner atoms. They are the bulk material's, and lack a thin layer's confinement, though a monolayer's are those of the lone sheet. A crystal's have r²SCAN's shift from spin–orbit coupling, which nothing else has, and a glass's lie in the tails of its bands. Against 10 measured levels of dangling bonds at Si and SiC under SiO₂, HSE06 was 0.58 eV off on average (28% of the gap). That failed our check, as it did no better between like cases than predicting no change. On Si its +1/0 levels were on average 0.31 eV too low (28%), and its 0/−1 levels 0.13 eV too high (12%). On SiC those of a C adatom over a second-layer C, which may not be the measured centre, were 2.01 eV too high (62%). Against 46 measured levels of main-group defects in bulk crystals, placed in the middle of such stacks' channels, HSE06 gave a value for 43, and was 0.13 eV off on average (7% of the gap). That missed our marks, but beat predicting no change between like cases. Against 24 measured levels of transition metals placed likewise, HSE06 was 0.18 eV off on average (13% of the gap). That passed our check. Against 9 measured levels in insulators, which are less surely assigned, HSE06 gave a value for 7, and was 0.54 eV off on average (8% of the insulator's calculated gap), mostly too low. That missed our marks, but beat predicting no change between like cases. Against 36 measured valence offsets at insulators, HSE06 was 0.73 eV off on average (36% of their size), mostly too low. That missed our marks, but beat predicting no change between like cases. HSE06's isotropic hyperfine couplings were a median of 22% from 9 measured ones. That missed our marks, but beat predicting no change between like cases."], "members": [{"member": "0%: interstitial H, 7.7 Å into the Si from interface 1, Si(110) under SiO₂ (started beside Si64), from the valence edge of Si", "HSE06": 1.84, "HISS": 1.93, "r²SCAN": 1.72}, {"member": "25%: interstitial H, 9.4 Å into the Si₀.₇₅Ge₀.₂₅ from interface 2, strained Si₀.₇₅Ge₀.₂₅(110) under SiO₂ (started beside Si64), from the valence edge of Si₀.₇₅Ge₀.₂₅", "HSE06": 1.84, "HISS": 1.93, "r²SCAN": 1.73}], "agreement": {"margin": 0.05, "all methods": {"on_each_member's_sign": {"agree": 2, "disagree": 0}, "on_each_pair's_order": {"agree": 0, "disagree": 0, "too_close_to_tell": 1}}, "HISS against HSE06": {"on_each_member's_sign": {"agree": 2, "disagree": 0}, "on_each_pair's_order": {"agree": 0, "disagree": 0, "too_close_to_tell": 1}, "mean_difference": 0.09, "mean_absolute_difference_as_percent_of_the_mean_size": 4.9, "mean_absolute_difference_in_changes_between_members_as_percent_of_their_mean_size": null}, "r²SCAN against HSE06": {"on_each_member's_sign": {"agree": 2, "disagree": 0}, "on_each_pair's_order": {"agree": 0, "disagree": 0, "too_close_to_tell": 1}, "mean_difference": -0.115, "mean_absolute_difference_as_percent_of_the_mean_size": 6.3, "mean_absolute_difference_in_changes_between_members_as_percent_of_their_mean_size": null}}}, {"quantity": "the formation energy of charge +1, in eV, with atoms exchanged with their elements and the Fermi level at the valence edge that each member names", "methods_and_checks": ["Plane-wave PAW DFT, with waves that fade out about a cutoff of 510 eV and end at 561, the one k-point (¼, ¼, ¼) and 0.01 eV of Gaussian smearing. The meta-GGA r²SCAN and the screened hybrid HSE06 each relaxed all the atoms, at a fixed lattice. Each cell is a periodic stack of 200 to 350 atoms or so, and a charge's images are corrected for in a model of layered dielectrics. Each charge has the lowest form that a search found near that site with the charge kept at the defect. Where a level lies outside the stack's gap, one of its charges is only metastable, and may lie several eV over a form that gives its carrier to the bands. A layer's band edges are calculated apart, in the same functional on a k-mesh, and lined up by the potential at its inner atoms. They are the bulk material's, and lack a thin layer's confinement, though a monolayer's are those of the lone sheet. A crystal's have r²SCAN's shift from spin–orbit coupling, which nothing else has, and a glass's lie in the tails of its bands. Against 10 measured levels of dangling bonds at Si and SiC under SiO₂, HSE06 was 0.58 eV off on average (28% of the gap). That failed our check, as it did no better between like cases than predicting no change. On Si its +1/0 levels were on average 0.31 eV too low (28%), and its 0/−1 levels 0.13 eV too high (12%). On SiC those of a C adatom over a second-layer C, which may not be the measured centre, were 2.01 eV too high (62%). Against 46 measured levels of main-group defects in bulk crystals, placed in the middle of such stacks' channels, HSE06 gave a value for 43, and was 0.13 eV off on average (7% of the gap). That missed our marks, but beat predicting no change between like cases. Against 24 measured levels of transition metals placed likewise, HSE06 was 0.18 eV off on average (13% of the gap). That passed our check. Against 9 measured levels in insulators, which are less surely assigned, HSE06 gave a value for 7, and was 0.54 eV off on average (8% of the insulator's calculated gap), mostly too low. That missed our marks, but beat predicting no change between like cases. Against 36 measured valence offsets at insulators, HSE06 was 0.73 eV off on average (36% of their size), mostly too low. That missed our marks, but beat predicting no change between like cases. HSE06's isotropic hyperfine couplings were a median of 22% from 9 measured ones. That missed our marks, but beat predicting no change between like cases."], "members": [{"member": "0%: interstitial H, 7.8 Å into the Si from interface 1, Si(110) under SiO₂ (started beside Si64), from the valence edge of Si", "HSE06": 0.87, "HISS": 0.7, "r²SCAN": 1.06}, {"member": "25%: interstitial H, 9.2 Å into the Si₀.₇₅Ge₀.₂₅ from interface 2, strained Si₀.₇₅Ge₀.₂₅(110) under SiO₂ (started beside Si64), from the valence edge of Si₀.₇₅Ge₀.₂₅", "HSE06": 1.11, "HISS": 0.96, "r²SCAN": 1.28}], "agreement": {"margin": 0.05, "all methods": {"on_each_member's_sign": {"agree": 2, "disagree": 0}, "on_each_pair's_order": {"agree": 1, "disagree": 0}}, "HISS against HSE06": {"on_each_member's_sign": {"agree": 2, "disagree": 0}, "on_each_pair's_order": {"agree": 1, "disagree": 0}, "mean_difference": -0.16, "mean_absolute_difference_as_percent_of_the_mean_size": 16.2, "mean_absolute_difference_in_changes_between_members_as_percent_of_their_mean_size": 8.3}, "r²SCAN against HSE06": {"on_each_member's_sign": {"agree": 2, "disagree": 0}, "on_each_pair's_order": {"agree": 1, "disagree": 0}, "mean_difference": 0.18, "mean_absolute_difference_as_percent_of_the_mean_size": 18.2, "mean_absolute_difference_in_changes_between_members_as_percent_of_their_mean_size": 8.3}}}, {"quantity": "the formation energy of charge −1, in eV, with atoms exchanged with their elements and the Fermi level at the valence edge that each member names", "methods_and_checks": ["Plane-wave PAW DFT, with waves that fade out about a cutoff of 510 eV and end at 561, the one k-point (¼, ¼, ¼) and 0.01 eV of Gaussian smearing. The meta-GGA r²SCAN and the screened hybrid HSE06 each relaxed all the atoms, at a fixed lattice. Each cell is a periodic stack of 200 to 350 atoms or so, and a charge's images are corrected for in a model of layered dielectrics. Each charge has the lowest form that a search found near that site with the charge kept at the defect. Where a level lies outside the stack's gap, one of its charges is only metastable, and may lie several eV over a form that gives its carrier to the bands. A layer's band edges are calculated apart, in the same functional on a k-mesh, and lined up by the potential at its inner atoms. They are the bulk material's, and lack a thin layer's confinement, though a monolayer's are those of the lone sheet. A crystal's have r²SCAN's shift from spin–orbit coupling, which nothing else has, and a glass's lie in the tails of its bands. Against 10 measured levels of dangling bonds at Si and SiC under SiO₂, HSE06 was 0.58 eV off on average (28% of the gap). That failed our check, as it did no better between like cases than predicting no change. On Si its +1/0 levels were on average 0.31 eV too low (28%), and its 0/−1 levels 0.13 eV too high (12%). On SiC those of a C adatom over a second-layer C, which may not be the measured centre, were 2.01 eV too high (62%). Against 46 measured levels of main-group defects in bulk crystals, placed in the middle of such stacks' channels, HSE06 gave a value for 43, and was 0.13 eV off on average (7% of the gap). That missed our marks, but beat predicting no change between like cases. Against 24 measured levels of transition metals placed likewise, HSE06 was 0.18 eV off on average (13% of the gap). That passed our check. Against 9 measured levels in insulators, which are less surely assigned, HSE06 gave a value for 7, and was 0.54 eV off on average (8% of the insulator's calculated gap), mostly too low. That missed our marks, but beat predicting no change between like cases. Against 36 measured valence offsets at insulators, HSE06 was 0.73 eV off on average (36% of their size), mostly too low. That missed our marks, but beat predicting no change between like cases. HSE06's isotropic hyperfine couplings were a median of 22% from 9 measured ones. That missed our marks, but beat predicting no change between like cases."], "members": [{"member": "0%: interstitial H, 8.4 Å into the Si from interface 1, Si(110) under SiO₂ (started beside Si64), from the valence edge of Si", "HSE06": 2.45, "HISS": 2.83, "r²SCAN": 2.2}, {"member": "25%: interstitial H, 8.5 Å into the Si₀.₇₅Ge₀.₂₅ from interface 1, strained Si₀.₇₅Ge₀.₂₅(110) under SiO₂ (started beside Si64), from the valence edge of Si₀.₇₅Ge₀.₂₅", "HSE06": 2.13, "HISS": 2.49, "r²SCAN": 1.89}], "agreement": {"margin": 0.05, "all methods": {"on_each_member's_sign": {"agree": 2, "disagree": 0}, "on_each_pair's_order": {"agree": 1, "disagree": 0}}, "HISS against HSE06": {"on_each_member's_sign": {"agree": 2, "disagree": 0}, "on_each_pair's_order": {"agree": 1, "disagree": 0}, "mean_difference": 0.37, "mean_absolute_difference_as_percent_of_the_mean_size": 16.2, "mean_absolute_difference_in_changes_between_members_as_percent_of_their_mean_size": 6.2}, "r²SCAN against HSE06": {"on_each_member's_sign": {"agree": 2, "disagree": 0}, "on_each_pair's_order": {"agree": 1, "disagree": 0}, "mean_difference": -0.245, "mean_absolute_difference_as_percent_of_the_mean_size": 10.7, "mean_absolute_difference_in_changes_between_members_as_percent_of_their_mean_size": 3.1}}}, {"quantity": "the level +1/0, in eV over the valence edge that each member names", "methods_and_checks": ["Plane-wave PAW DFT, with waves that fade out about a cutoff of 510 eV and end at 561, the one k-point (¼, ¼, ¼) and 0.01 eV of Gaussian smearing. The meta-GGA r²SCAN and the screened hybrid HSE06 each relaxed all the atoms, at a fixed lattice. Each cell is a periodic stack of 200 to 350 atoms or so, and a charge's images are corrected for in a model of layered dielectrics. Each charge has the lowest form that a search found near that site with the charge kept at the defect. Where a level lies outside the stack's gap, one of its charges is only metastable, and may lie several eV over a form that gives its carrier to the bands. A layer's band edges are calculated apart, in the same functional on a k-mesh, and lined up by the potential at its inner atoms. They are the bulk material's, and lack a thin layer's confinement, though a monolayer's are those of the lone sheet. A crystal's have r²SCAN's shift from spin–orbit coupling, which nothing else has, and a glass's lie in the tails of its bands. Against 10 measured levels of dangling bonds at Si and SiC under SiO₂, HSE06 was 0.58 eV off on average (28% of the gap). That failed our check, as it did no better between like cases than predicting no change. On Si its +1/0 levels were on average 0.31 eV too low (28%), and its 0/−1 levels 0.13 eV too high (12%). On SiC those of a C adatom over a second-layer C, which may not be the measured centre, were 2.01 eV too high (62%). Against 46 measured levels of main-group defects in bulk crystals, placed in the middle of such stacks' channels, HSE06 gave a value for 43, and was 0.13 eV off on average (7% of the gap). That missed our marks, but beat predicting no change between like cases. Against 24 measured levels of transition metals placed likewise, HSE06 was 0.18 eV off on average (13% of the gap). That passed our check. Against 9 measured levels in insulators, which are less surely assigned, HSE06 gave a value for 7, and was 0.54 eV off on average (8% of the insulator's calculated gap), mostly too low. That missed our marks, but beat predicting no change between like cases. Against 36 measured valence offsets at insulators, HSE06 was 0.73 eV off on average (36% of their size), mostly too low. That missed our marks, but beat predicting no change between like cases. HSE06's isotropic hyperfine couplings were a median of 22% from 9 measured ones. That missed our marks, but beat predicting no change between like cases."], "members": [{"member": "0%: interstitial H, in charge +1, 7.8 Å into the Si from interface 1, Si(110) under SiO₂; in charge 0, 7.7 Å into the Si from interface 1, Si(110) under SiO₂ (started beside Si64), from the valence edge of Si", "note": "In HSE06 these two charges are never the lowest together.", "HSE06": 0.96, "HISS": 1.23, "TASK": 0.74, "r²SCAN": 0.66}, {"member": "25%: interstitial H, in charge +1, 9.2 Å into the Si₀.₇₅Ge₀.₂₅ from interface 2, strained Si₀.₇₅Ge₀.₂₅(110) under SiO₂; in charge 0, 9.4 Å into the Si₀.₇₅Ge₀.₂₅ from interface 2, strained Si₀.₇₅Ge₀.₂₅(110) under SiO₂ (started beside Si64), from the valence edge of Si₀.₇₅Ge₀.₂₅", "note": "In HSE06 these two charges are never the lowest together.", "HSE06": 0.73, "HISS": 0.97, "TASK": 0.52, "r²SCAN": 0.44}], "agreement": {"margin": 0.05, "HISS against HSE06": {"on_each_member's_sign": {"agree": 2, "disagree": 0}, "on_each_pair's_order": {"agree": 1, "disagree": 0}, "mean_difference": 0.255, "mean_absolute_difference_as_percent_of_the_mean_size": 30.2, "mean_absolute_difference_in_changes_between_members_as_percent_of_their_mean_size": 13.0}, "TASK against HSE06": {"on_each_member's_sign": {"agree": 2, "disagree": 0}, "on_each_pair's_order": {"agree": 1, "disagree": 0}, "mean_difference": -0.215, "mean_absolute_difference_as_percent_of_the_mean_size": 25.4, "mean_absolute_difference_in_changes_between_members_as_percent_of_their_mean_size": 4.3}, "r²SCAN against HSE06": {"on_each_member's_sign": {"agree": 2, "disagree": 0}, "on_each_pair's_order": {"agree": 1, "disagree": 0}, "mean_difference": -0.295, "mean_absolute_difference_as_percent_of_the_mean_size": 34.9, "mean_absolute_difference_in_changes_between_members_as_percent_of_their_mean_size": 4.3}}}, {"quantity": "the level +1/−1, in eV over the valence edge that each member names", "methods_and_checks": ["Plane-wave PAW DFT, with waves that fade out about a cutoff of 510 eV and end at 561, the one k-point (¼, ¼, ¼) and 0.01 eV of Gaussian smearing. The meta-GGA r²SCAN and the screened hybrid HSE06 each relaxed all the atoms, at a fixed lattice. Each cell is a periodic stack of 200 to 350 atoms or so, and a charge's images are corrected for in a model of layered dielectrics. Each charge has the lowest form that a search found near that site with the charge kept at the defect. Where a level lies outside the stack's gap, one of its charges is only metastable, and may lie several eV over a form that gives its carrier to the bands. A layer's band edges are calculated apart, in the same functional on a k-mesh, and lined up by the potential at its inner atoms. They are the bulk material's, and lack a thin layer's confinement, though a monolayer's are those of the lone sheet. A crystal's have r²SCAN's shift from spin–orbit coupling, which nothing else has, and a glass's lie in the tails of its bands. Against 10 measured levels of dangling bonds at Si and SiC under SiO₂, HSE06 was 0.58 eV off on average (28% of the gap). That failed our check, as it did no better between like cases than predicting no change. On Si its +1/0 levels were on average 0.31 eV too low (28%), and its 0/−1 levels 0.13 eV too high (12%). On SiC those of a C adatom over a second-layer C, which may not be the measured centre, were 2.01 eV too high (62%). Against 46 measured levels of main-group defects in bulk crystals, placed in the middle of such stacks' channels, HSE06 gave a value for 43, and was 0.13 eV off on average (7% of the gap). That missed our marks, but beat predicting no change between like cases. Against 24 measured levels of transition metals placed likewise, HSE06 was 0.18 eV off on average (13% of the gap). That passed our check. Against 9 measured levels in insulators, which are less surely assigned, HSE06 gave a value for 7, and was 0.54 eV off on average (8% of the insulator's calculated gap), mostly too low. That missed our marks, but beat predicting no change between like cases. Against 36 measured valence offsets at insulators, HSE06 was 0.73 eV off on average (36% of their size), mostly too low. That missed our marks, but beat predicting no change between like cases. HSE06's isotropic hyperfine couplings were a median of 22% from 9 measured ones. That missed our marks, but beat predicting no change between like cases."], "members": [{"member": "0%: interstitial H, in charge +1, 7.8 Å into the Si from interface 1, Si(110) under SiO₂; in charge −1, 8.4 Å into the Si from interface 1, Si(110) under SiO₂ (started beside Si64), from the valence edge of Si", "HSE06": 0.79, "HISS": 1.07, "TASK": 0.63, "r²SCAN": 0.57}, {"member": "25%: interstitial H, in charge +1, 9.2 Å into the Si₀.₇₅Ge₀.₂₅ from interface 2, strained Si₀.₇₅Ge₀.₂₅(110) under SiO₂; in charge −1, 8.5 Å into the Si₀.₇₅Ge₀.₂₅ from interface 1, strained Si₀.₇₅Ge₀.₂₅(110) under SiO₂ (started beside Si64), from the valence edge of Si₀.₇₅Ge₀.₂₅", "HSE06": 0.51, "HISS": 0.77, "TASK": 0.37, "r²SCAN": 0.31}], "agreement": {"margin": 0.05, "HISS against HSE06": {"on_each_member's_sign": {"agree": 2, "disagree": 0}, "on_each_pair's_order": {"agree": 1, "disagree": 0}, "mean_difference": 0.27, "mean_absolute_difference_as_percent_of_the_mean_size": 41.5, "mean_absolute_difference_in_changes_between_members_as_percent_of_their_mean_size": 7.1}, "TASK against HSE06": {"on_each_member's_sign": {"agree": 2, "disagree": 0}, "on_each_pair's_order": {"agree": 1, "disagree": 0}, "mean_difference": -0.15, "mean_absolute_difference_as_percent_of_the_mean_size": 23.1, "mean_absolute_difference_in_changes_between_members_as_percent_of_their_mean_size": 7.1}, "r²SCAN against HSE06": {"on_each_member's_sign": {"agree": 2, "disagree": 0}, "on_each_pair's_order": {"agree": 1, "disagree": 0}, "mean_difference": -0.21, "mean_absolute_difference_as_percent_of_the_mean_size": 32.3, "mean_absolute_difference_in_changes_between_members_as_percent_of_their_mean_size": 7.1}}}, {"quantity": "the level 0/−1, in eV over the valence edge that each member names", "methods_and_checks": ["Plane-wave PAW DFT, with waves that fade out about a cutoff of 510 eV and end at 561, the one k-point (¼, ¼, ¼) and 0.01 eV of Gaussian smearing. The meta-GGA r²SCAN and the screened hybrid HSE06 each relaxed all the atoms, at a fixed lattice. Each cell is a periodic stack of 200 to 350 atoms or so, and a charge's images are corrected for in a model of layered dielectrics. Each charge has the lowest form that a search found near that site with the charge kept at the defect. Where a level lies outside the stack's gap, one of its charges is only metastable, and may lie several eV over a form that gives its carrier to the bands. A layer's band edges are calculated apart, in the same functional on a k-mesh, and lined up by the potential at its inner atoms. They are the bulk material's, and lack a thin layer's confinement, though a monolayer's are those of the lone sheet. A crystal's have r²SCAN's shift from spin–orbit coupling, which nothing else has, and a glass's lie in the tails of its bands. Against 10 measured levels of dangling bonds at Si and SiC under SiO₂, HSE06 was 0.58 eV off on average (28% of the gap). That failed our check, as it did no better between like cases than predicting no change. On Si its +1/0 levels were on average 0.31 eV too low (28%), and its 0/−1 levels 0.13 eV too high (12%). On SiC those of a C adatom over a second-layer C, which may not be the measured centre, were 2.01 eV too high (62%). Against 46 measured levels of main-group defects in bulk crystals, placed in the middle of such stacks' channels, HSE06 gave a value for 43, and was 0.13 eV off on average (7% of the gap). That missed our marks, but beat predicting no change between like cases. Against 24 measured levels of transition metals placed likewise, HSE06 was 0.18 eV off on average (13% of the gap). That passed our check. Against 9 measured levels in insulators, which are less surely assigned, HSE06 gave a value for 7, and was 0.54 eV off on average (8% of the insulator's calculated gap), mostly too low. That missed our marks, but beat predicting no change between like cases. Against 36 measured valence offsets at insulators, HSE06 was 0.73 eV off on average (36% of their size), mostly too low. That missed our marks, but beat predicting no change between like cases. HSE06's isotropic hyperfine couplings were a median of 22% from 9 measured ones. That missed our marks, but beat predicting no change between like cases."], "members": [{"member": "0%: interstitial H, in charge 0, 7.7 Å into the Si from interface 1, Si(110) under SiO₂; in charge −1, 8.4 Å into the Si from interface 1, Si(110) under SiO₂ (started beside Si64), from the valence edge of Si", "note": "In HSE06 these two charges are never the lowest together.", "HSE06": 0.61, "HISS": 0.9, "TASK": 0.52, "r²SCAN": 0.48}, {"member": "25%: interstitial H, in charge 0, 9.4 Å into the Si₀.₇₅Ge₀.₂₅ from interface 2, strained Si₀.₇₅Ge₀.₂₅(110) under SiO₂; in charge −1, 8.5 Å into the Si₀.₇₅Ge₀.₂₅ from interface 1, strained Si₀.₇₅Ge₀.₂₅(110) under SiO₂ (started beside Si64), from the valence edge of Si₀.₇₅Ge₀.₂₅", "note": "In HSE06 these two charges are never the lowest together.", "HSE06": 0.29, "HISS": 0.56, "TASK": 0.22, "r²SCAN": 0.17}], "agreement": {"margin": 0.05, "HISS against HSE06": {"on_each_member's_sign": {"agree": 2, "disagree": 0}, "on_each_pair's_order": {"agree": 1, "disagree": 0}, "mean_difference": 0.28, "mean_absolute_difference_as_percent_of_the_mean_size": 62.2, "mean_absolute_difference_in_changes_between_members_as_percent_of_their_mean_size": 6.2}, "TASK against HSE06": {"on_each_member's_sign": {"agree": 2, "disagree": 0}, "on_each_pair's_order": {"agree": 1, "disagree": 0}, "mean_difference": -0.08, "mean_absolute_difference_as_percent_of_the_mean_size": 17.8, "mean_absolute_difference_in_changes_between_members_as_percent_of_their_mean_size": 6.2}, "r²SCAN against HSE06": {"on_each_member's_sign": {"agree": 2, "disagree": 0}, "on_each_pair's_order": {"agree": 1, "disagree": 0}, "mean_difference": -0.125, "mean_absolute_difference_as_percent_of_the_mean_size": 27.8, "mean_absolute_difference_in_changes_between_members_as_percent_of_their_mean_size": 3.1}}}]}